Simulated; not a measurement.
{"formula": "CoNb4S8", "space_group": "P6_3/mmc", "property": "Raman spectrum", "method": {"name": "harmonic modes at Γ, from force constants by displacements in r²SCAN", "program": "The DFT code, with our own scripts for the modes and their symmetries", "known_error": "In our tests on 8 metals, half of 23 measured Raman lines were met within 2.1%, but three were 13 to 15% off."}, "notes": ["Only a few kinds of bond are examined in naming a mode's motion, so it may also stretch others.", "The lines' areas aren't calculated.", "Scattering by magnons is left out.", "The k-points can move a metal's low modes far: in our tests a denser mesh raised one by half in one metal, and made a large imaginary one real in another.", "The remaining notes are on the crystal's structure and ground state.", "Without a U, r²SCAN can turn an insulating sulfide or selenide with moments into a metal, as r²SCAN did GaV₄S₈ in our tests, though most such metals had no gap in HSE06 either.", "r²SCAN can give a metal moments that are too large, or that the real one lacks, and can choose the wrong order."], "caution": "Some of these results are doubtful; see the notes after them.", "structure": {"cell": {"a": 6.693, "c": 11.975}, "sites": [["Co", "2a", 0, 0, 0], ["Nb", "2b", 0, 0, 0.25], ["Nb", "6h", 0.4929, 0.9858, 0.25], ["S", "4f", "1/3", "2/3", 0.1166], ["S", "12k", 0.1667, 0.3334, 0.621]], "relaxed_in": "r²SCAN", "starting_structure": "a calculated one from the Materials Project"}, "values": {"lines_allowed_by_symmetry": 16, "strongest_line_cm-1": null, "strongest_line_percent_of_area": null, "strongest_line_efficiency_1e-9_per_cm_per_sr": null, "total_efficiency_1e-9_per_cm_per_sr": null, "lines": [{"frequency_cm-1": 56, "symmetry": "E2g", "kinetic_energy_and_motion": "Nb 63%, S 37%"}, {"frequency_cm-1": 144, "symmetry": "E2g", "kinetic_energy_and_motion": "Nb 63%, S 37%"}, {"frequency_cm-1": 154, "symmetry": "E1g", "kinetic_energy_and_motion": "Nb 70%, S 30%"}, {"frequency_cm-1": 158, "symmetry": "E2g", "kinetic_energy_and_motion": "Nb 84%, S 16%"}, {"frequency_cm-1": 181, "symmetry": "A1g", "kinetic_energy_and_motion": "Nb 83%, S 17%"}, {"frequency_cm-1": 255, "symmetry": "E1g", "kinetic_energy_and_motion": "S 100%"}, {"frequency_cm-1": 286, "symmetry": "E1g", "kinetic_energy_and_motion": "S 98%"}, {"frequency_cm-1": 297, "symmetry": "E1g", "kinetic_energy_and_motion": "S 94%; stretches Nb–S"}, {"frequency_cm-1": 305, "symmetry": "E2g", "kinetic_energy_and_motion": "S 66%, Nb 34%; stretches Nb–S"}, {"frequency_cm-1": 334, "symmetry": "E2g", "kinetic_energy_and_motion": "S 92%; stretches Nb–S"}, {"frequency_cm-1": 343, "symmetry": "E1g", "kinetic_energy_and_motion": "S 78%, Nb 22%; stretches Nb–S"}, {"frequency_cm-1": 348, "symmetry": "A1g", "kinetic_energy_and_motion": "S 100%"}, {"frequency_cm-1": 351, "symmetry": "E2g", "kinetic_energy_and_motion": "S 70%, Nb 30%; stretches Nb–S"}, {"frequency_cm-1": 362, "symmetry": "E2g", "kinetic_energy_and_motion": "S 81%, Nb 19%; stretches Nb–S"}, {"frequency_cm-1": 373, "symmetry": "A1g", "kinetic_energy_and_motion": "S 92%; stretches Nb–S"}, {"frequency_cm-1": 392, "symmetry": "A1g", "kinetic_energy_and_motion": "S 91%; stretches Nb–S"}], "optical_modes_by_where_symmetry_allows_them": {"Raman": "4A1g + 5E1g + 7E2g", "infrared": "5A2u + 7E1u", "neither Raman nor infrared": "A1u + 2A2g + 5B1g + 2B1u + B2g + 5B2u + 6E2u"}}, "ground_state": {"method": "r²SCAN", "program": "dft", "energy_above_hull_meV_per_atom": 0, "magnetic_order": "antiferromagnetic"}, "notes_on_the_results": {"notes": ["In r²SCAN the crystal has no gap, so any laser would be in resonance.", "A separate calculation of its harmonic spectrum, by frozen waves, found no imaginary mode at its own wavevectors."]}, "run_times": {"this_property": ["r²SCAN finite-difference Γ-point phonons with their ground state (26 atoms, 320 k-points, spin-polarised): 60 min on 16 vCPUs (AMD EPYC)."]}}